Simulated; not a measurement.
{"formula": "C15H7N3S2", "space_group": "P2_1/m", "property": "orbital make-up of the electronic states", "method": {"name": "r²SCAN+rVV10, with Löwdin's projections of the states", "program": "our DFT code", "known_error": "In our tests on 61 crystals, our DFT code and VASP agreed within 0.05 eV on a centre and 1 point on a share nine times in ten, but another choice of orbitals often changes a share by 10 to 60% of itself, and typically moves a centre by 0.1 eV, or by 0.3 for an early metal's d and 0.7 for a metal's p."}, "notes": ["Our DFT code projects the states on free atoms' orbitals, made orthogonal by Löwdin's method, and our own script averages over energy, so counts and shares are approximate.", "A shell's centre is the mean energy of the middle 80% of its filled states, over all its element's atoms, and its marks are the means around their 10% and 90% points. Its count includes its share of the bonds, so a formally empty shell has one too.", "Energies are from the valence-band top, and states are counted down to −12 eV. A shell may have gaps between its marks, so its centre is a mean and needn't be a level. Weight in a distant band can pull a mark far out, and the centre too.", "The shares of the highest filled and the lowest empty state are means over any states that are degenerate with them. Those within 0.3 eV can differ, since a flatter band nearby can outweigh that state.", "The rest of the states lies in shells that aren't named, such as most elements' outer s, or in no orbital, as between the atoms."], "caution": "Some of these results are doubtful; see the notes after them.", "structure": {"cell": {"a": 10.231, "b": 6.633, "c": 10.536, "beta": 113.03}, "sites": [["C", "2e", 0.0126, 0.25, 0.3985], ["C", "2e", 0.0141, 0.25, 0.8583], ["C", "2e", 0.0657, 0.25, 0.6395], ["C", "2e", 0.1198, 0.25, 0.534], ["C", "2e", 0.2397, 0.25, 0.3053], ["C", "2e", 0.2644, 0.25, 0.554], ["C", "2e", 0.3164, 0.25, 0.4497], ["C", "2e", 0.3783, 0.25, 0.695], ["C", "2e", 0.465, 0.25, 0.4878], ["C", "2e", 0.6167, 0.25, 0.9422], ["C", "2e", 0.8858, 0.25, 0.754], ["C", "4f", 0.4435, 0.5687, 0.1197], ["C", "4f", 0.4375, 0.0677, 0.7572], ["H", "2e", 0.0363, 0.25, 0.9676], ["H", "2e", 0.7098, 0.25, 0.0384], ["H", "2e", 0.7843, 0.25, 0.7633], ["H", "4f", 0.3969, 0.0728, 0.0722], ["H", "4f", 0.3915, 0.5728, 0.707], ["N", "2e", 0.1895, 0.25, 0.1858], ["N", "2e", 0.5865, 0.25, 0.5165], ["N", "2e", 0.9185, 0.25, 0.2917], ["S", "2e", 0.1593, 0.25, 0.8142], ["S", "2e", 0.8846, 0.25, 0.5908]], "relaxed_in": "r²SCAN+rVV10", "starting_structure": "a measured one from the Crystallography Open Database"}, "values": {"filled_shells": {"C 2p": {"electrons_per_atom": 2.7, "centre_eV": -5.27, "lower_mark_eV": -9.9, "upper_mark_eV": -1.6}, "H 1s": {"electrons_per_atom": 0.7, "centre_eV": -6.33, "lower_mark_eV": -10.1, "upper_mark_eV": -3.5}, "N 2p": {"electrons_per_atom": 3.5, "centre_eV": -3.79, "lower_mark_eV": -5.0, "upper_mark_eV": -2.2}, "S 3p": {"electrons_per_atom": 3.6, "centre_eV": -4.41, "lower_mark_eV": -8.5, "upper_mark_eV": -1.9}}, "shares_within_0.3_eV_of_the_valence_band_top_percent": {"C 2p": 54, "N 2p": 25, "S 3p": 21, "the rest": 1}, "shares_within_0.3_eV_of_the_conduction_band_bottom_percent": {"C 2p": 60, "S 3p": 24, "N 2p": 11, "the rest": 5}, "shares_of_the_highest_filled_state_percent": {"C 2p": 53, "N 2p": 26, "S 3p": 20, "the rest": 1}, "shares_of_the_lowest_empty_state_percent": {"C 2p": 58, "S 3p": 26, "N 2p": 11, "the rest": 5}}, "ground_state": {"method": "r²SCAN+rVV10", "program": "our DFT code", "energy_above_hull_meV_per_atom": 361, "magnetic_order": "none"}, "notes_on_the_results": {"notes": ["What a shell has below the lowest energy that is counted, as in the 2s bands of N, O and F, is left out, so its count can be short. That limit may run through a band here, so the marks and centres of H 1s may depend on it.", "The remaining notes are on the crystal's structure and ground state.", "Its volume ends 6% smaller than in the measured structure from which it began. The calculation leaves out thermal and zero-point expansion.", "In our tests on crystals of molecules, so narrow a gap in r²SCAN+rVV10 was typically 25 to 40% narrower than HSE06's, which may itself be too narrow."]}, "run_times": {"this_property": ["Our DFT code, r²SCAN+rVV10 single point with density of states (54 atoms, 36 k-points, 324-point k-mesh for the density of states): 2.1 min on 16 vCPUs (Intel Xeon)."]}}